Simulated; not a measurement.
{"material": "amorphous SiO₂/largely crystalline HfO₂ with an oxide layer of 75% Pa and 25% In", "family": "dipole layers between amorphous silica and largely crystalline hafnia", "design": {"dopant": "In", "codopant": "Pa", "share": 75}, "added_cations_1e14_per_cm2": {"In": 1.81, "Pa": 5.44}, "method": "Learned potentials made this structure. NEP89 quenched the two films, and PET-MAD relaxed them, and then, with every mass set to 25 u, melted the middle of the stack at 5000 K, held it at 3200 K for 4.5 ps, cooled it to 1400 K in 9 ps and then to 100 K, and relaxed it. r²SCAN at 500 eV (PAW, Γ point, dipole correction) then relaxed it for up to 12 steps, towards 0.12 eV/Å. Atoms tagged 0 stayed where the potentials put them, and those tagged 2 moved as one body. The undoped stacks' and crystalline oxides' values were calculated beforehand in the DFT code, with the same PAW files. A threshold shift is the vacuum step of a blank, which is the same stack with a layer of HfO₂, less this stack's.", "check_against_measurements": "This method missed its check: for six elements, differences between mean shifts were 0.32 V off, where 0.25 was allowed and predicting no change gives 0.44. That supports a large change's direction, and not its size. The other quantities are unchecked. No measured shift was compared for In. No measured shift was compared for Pa.", "limits": "There is no silicon channel, gate metal or fixed charge, and the layer was put at the interface by hand. The potentials have no explicit long-range electrostatics. PET-MAD's energies favour large dipoles more than r²SCAN's do, so it probably exaggerates differences between layers. The slab's free faces can set its gap. The melt's height is fixed by an assumed volume for each oxide, which the added thickness mostly repeats.", "note": "This is one small glass. Its step scatters from glass to glass by 0.6 to 1.2 V, depending on the layer, so only the mean of many is a prediction. A state's shares are as the DFT code divides it among the atoms, and another division would give other shares.", "zero_of_the_shifts": "The blank only adds HfO₂ to HfO₂, which should shift nothing, yet its vacuum step lies 0.26 ± 0.05 V from that of the stack with no layer, for an unknown cause. So the zero of these shifts is unsure by about that much, and those from the blank were mostly more negative than the measured ones. This layer's mean shift is negative from the blank and positive from the stack with no layer, so the calculation doesn't show which way it moves a threshold.", "threshold_shift_of_all_cells_V": {"mean": -0.176, "standard_error": 0.06, "cells": 127, "mean_from_the_stack_with_no_layer": 0.085}, "r2SCAN": {"vacuum_step_hafnia_less_silica_eV": -2.44, "slab_gap_eV": 2.185, "highest_filled_state_shares": {"Si": 0.0, "O": 0.7, "Hf": 0.01, "Pa": 0.29, "In": 0.0}, "lowest_empty_state_shares": {"Si": 0.0, "O": 0.09, "Hf": 0.01, "Pa": 0.9, "In": 0.0}, "threshold_shift_V": 1.022, "largest_force_left_eV_per_angstrom": 0.104, "dopants": {"In": {"effective_coordination_number": 4.26, "oxygen_bond_angstrom": 2.099, "share_of_its_oxygens_on_Si": 0.5, "share_of_its_oxygens_on_Hf": 0.25}, "Pa": {"effective_coordination_number": 4.68, "oxygen_bond_angstrom": 2.151, "share_of_its_oxygens_on_Si": 0.2, "share_of_its_oxygens_on_Hf": 0.52}}, "Si_O_Si_bridges": 41, "oxygens_on_one_Si": 14, "O_O_bonds": 0}, "structure_from_the_learned_potentials": {"cell_angstrom": [10.5, 10.5, 30.0], "elements": "Si O O Si Si Si Si O O Si Si O Si O O O O O O Si O O Si O O O O Si O Si O Si O O O O O O Si O O O Si O Si O Si Si O Si O Si Si O O Si O O O O O O O Si O Si O O O O O O O O O Hf Hf Hf O O O Hf O Hf O Hf O Hf Hf Hf O O O Hf O O Hf Hf O O Hf Hf O O O Hf O O Hf O O Hf O O O O O Hf Hf O O Hf O O Hf O O Hf Hf O O O O O O O O O O O Hf O O O O O Pa O O Pa O Pa Pa O In O O O O Pa In O O O Pa O O O O O", "tags": "00011000001101010111011001100101111101110100111110001101111001001010101012121222221222212211211211212121112211121121212211221222211121121121112211111111111111111111111111", "positions_angstrom": [[0.76, 0.581, 6.127], [4.452, 4.374, 8.292], [8.65, 3.185, 7.016], [4.253, 5.28, 11.441], [9.69, 4.657, 10.791], [4.683, 7.5, 6.826], [5.706, 1.906, 6.219], [0.191, 9.733, 6.833], [2.17, 0.05, 5.474], [8.631, 1.666, 6.426], [7.087, 6.361, 11.028], [3.409, 6.221, 10.377], [9.533, 9.768, 7.976], [1.828, 3.405, 18.854], [4.379, 6.017, 6.213], [9.457, 3.305, 11.706], [1.183, 1.844, 7.052], [1.004, 10.101, 11.616], [7.191, 6.94, 9.51], [7.772, 10.397, 12.861], [5.341, 3.475, 5.954], [5.512, 10.362, 9.875], [3.019, 7.122, 17.514], [3.704, 10.429, 7.729], [3.813, 7.754, 8.182], [10.243, 0.404, 13.694], [0.555, 5.508, 11.114], [9.352, 4.511, 7.619], [2.787, 3.875, 6.316], [6.284, 5.129, 19.896], [4.206, 8.718, 5.836], [8.656, 2.981, 13.089], [10.145, 9.755, 9.471], [1.778, 6.792, 18.588], [7.425, 3.89, 13.66], [5.005, 8.121, 10.721], [7.197, 1.58, 5.676], [6.722, 3.658, 19.376], [3.578, 3.38, 9.373], [7.056, 7.382, 12.277], [8.646, 0.603, 7.669], [8.452, 5.542, 11.28], [1.56, 3.396, 7.263], [2.054, 3.38, 8.808], [3.726, 7.667, 9.782], [6.007, 0.642, 15.114], [0.724, 6.801, 12.131], [2.327, 9.192, 11.6], [2.561, 8.757, 10.047], [7.62, 7.162, 7.975], [9.89, 1.242, 5.433], [4.726, 0.668, 8.759], [5.158, 9.641, 11.3], [6.246, 10.105, 12.369], [8.622, 8.436, 7.972], [10.108, 9.462, 11.063], [5.832, 5.358, 11.075], [3.88, 1.797, 9.545], [3.743, 3.841, 10.904], [9.582, 4.357, 9.215], [0.354, 4.46, 6.984], [2.046, 7.75, 12.33], [4.675, 0.869, 5.499], [4.265, 4.461, 6.668], [8.726, 10.056, 11.609], [3.661, 10.243, 6.104], [3.976, 5.517, 12.985], [8.454, 5.859, 7.39], [3.597, 1.418, 16.509], [5.608, 1.663, 7.836], [10.112, 7.889, 11.568], [6.298, 7.531, 7.088], [9.222, 6.328, 15.438], [6.471, 1.647, 24.564], [9.889, 8.617, 20.728], [5.033, 1.646, 23.039], [0.23, 4.842, 15.055], [10.289, 5.141, 23.034], [6.146, 10.395, 22.752], [8.916, 5.14, 24.503], [3.62, 6.901, 22.559], [10.283, 1.645, 23.036], [0.876, 1.837, 17.083], [5.031, 8.647, 23.044], [3.618, 10.399, 22.556], [7.619, 10.394, 24.137], [8.878, 3.386, 22.551], [3.175, 7.002, 20.494], [7.621, 6.893, 24.137], [7.622, 3.39, 24.135], [2.111, 1.674, 20.645], [4.708, 8.543, 20.894], [3.66, 8.651, 24.516], [7.929, 6.28, 17.002], [6.665, 6.378, 18.886], [8.871, 6.896, 22.552], [5.85, 1.65, 19.24], [8.498, 10.333, 20.426], [1.219, 8.646, 24.564], [9.662, 0.127, 18.794], [2.369, 6.896, 24.141], [8.512, 3.343, 20.529], [6.154, 3.394, 22.743], [9.925, 1.618, 20.914], [7.989, 9.414, 14.185], [3.263, 3.362, 20.405], [0.905, 3.393, 22.744], [6.477, 5.142, 24.564], [0.605, 1.708, 19.175], [1.854, 3.516, 15.033], [0.49, 6.135, 13.578], [2.37, 3.393, 24.138], [7.369, 8.514, 20.453], [2.11, 8.622, 20.577], [0.898, 6.895, 22.751], [8.625, 1.313, 15.965], [0.896, 10.396, 22.75], [8.663, 6.938, 20.46], [2.366, 10.397, 24.14], [8.912, 8.645, 24.507], [4.174, 7.324, 18.678], [5.788, 8.719, 19.105], [3.662, 1.646, 24.513], [3.627, 3.392, 22.555], [0.574, 5.051, 19.035], [6.146, 6.896, 22.753], [1.225, 5.143, 24.564], [10.283, 8.646, 23.036], [5.038, 5.143, 23.04], [10.015, 5.201, 20.882], [6.589, 6.644, 15.507], [1.736, 10.462, 18.843], [8.868, 10.396, 22.55], [2.231, 5.189, 20.534], [4.552, 10.417, 19.093], [6.472, 8.645, 24.567], [4.855, 5.184, 20.699], [8.193, 8.35, 17.385], [1.219, 1.649, 24.565], [7.037, 10.387, 18.894], [3.133, 10.376, 20.477], [6.401, 1.835, 17.321], [3.665, 5.144, 24.509], [8.912, 1.64, 24.509], [7.417, 1.611, 20.627], [9.501, 6.481, 18.642], [0.426, 1.095, 15.243], [4.298, 3.088, 18.686], [4.888, 3.938, 15.551], [3.99, 9.946, 15.503], [5.621, 9.121, 17.013], [3.052, 3.356, 16.728], [0.436, 8.904, 18.213], [10.478, 9.555, 16.435], [8.004, 7.281, 14.021], [7.49, 5.256, 20.996], [9.761, 3.374, 18.995], [4.664, 1.752, 20.945], [3.375, 5.914, 16.523], [7.478, 10.141, 16.455], [4.675, 6.093, 14.78], [3.711, 9.946, 12.038], [2.298, 0.044, 14.597], [4.322, 8.183, 14.655], [6.802, 2.874, 15.555], [7.918, 1.511, 13.132], [9.762, 3.206, 14.315], [0.67, 4.934, 16.976], [2.535, 8.533, 16.917], [7.735, 4.313, 16.745]]}, "structure_after_r2SCAN": {"cell_angstrom": [10.5, 10.5, 30.0], "elements": "Si O O Si Si Si Si O O Si Si O Si O O O O O O Si O O Si O O O O Si O Si O Si O O O O O O Si O O O Si O Si O Si Si O Si O Si Si O O Si O O O O O O O Si O Si O O O O O O O O O Hf Hf Hf O O O Hf O Hf O Hf O Hf Hf Hf O O O Hf O O Hf Hf O O Hf Hf O O O Hf O O Hf O O Hf O O O O O Hf Hf O O Hf O O Hf O O Hf Hf O O O O O O O O O O O Hf O O O O O Pa O O Pa O Pa Pa O In O O O O Pa In O O O Pa O O O O O", "tags": "00011000001101010111011001100101111101110100111110001101111001001010101012121222221222212211211211212121112211121121212211221222211121121121112211111111111111111111111111", "positions_angstrom": [[0.76, 0.581, 6.127], [4.452, 4.374, 8.292], [8.65, 3.185, 7.016], [4.172, 5.343, 11.41], [9.632, 4.751, 10.765], [4.683, 7.5, 6.826], [5.706, 1.906, 6.219], [0.191, 9.733, 6.833], [2.17, 0.05, 5.474], [8.631, 1.666, 6.426], [7.015, 6.434, 11.007], [3.31, 6.255, 10.341], [9.533, 9.768, 7.976], [1.525, 3.678, 18.744], [4.379, 6.017, 6.213], [9.369, 3.412, 11.682], [1.183, 1.844, 7.052], [0.939, 10.191, 11.613], [7.125, 6.975, 9.488], [7.671, 10.596, 12.794], [5.341, 3.475, 5.954], [5.515, 10.34, 9.853], [2.67, 7.428, 17.368], [3.704, 10.429, 7.729], [3.813, 7.754, 8.182], [10.09, 1.044, 13.356], [0.478, 5.631, 11.092], [9.352, 4.511, 7.619], [2.787, 3.875, 6.316], [5.958, 5.441, 19.739], [4.206, 8.718, 5.836], [8.465, 3.159, 13.0], [10.129, 9.818, 9.467], [1.437, 7.117, 18.459], [7.206, 4.085, 13.524], [4.893, 8.149, 10.758], [7.197, 1.58, 5.676], [6.395, 3.974, 19.209], [3.578, 3.384, 9.373], [6.982, 7.514, 12.206], [8.646, 0.603, 7.669], [8.394, 5.638, 11.254], [1.56, 3.396, 7.263], [2.054, 3.38, 8.808], [3.648, 7.705, 9.767], [5.796, 0.795, 15.047], [0.621, 6.939, 12.079], [2.258, 9.284, 11.536], [2.492, 8.821, 9.994], [7.62, 7.162, 7.975], [9.89, 1.242, 5.433], [4.726, 0.668, 8.759], [5.091, 9.68, 11.282], [6.165, 10.176, 12.35], [8.622, 8.436, 7.972], [10.031, 9.593, 11.054], [5.759, 5.44, 11.081], [3.899, 1.804, 9.564], [3.715, 3.878, 10.901], [9.582, 4.357, 9.215], [0.354, 4.46, 6.984], [1.964, 7.846, 12.27], [4.675, 0.869, 5.499], [4.265, 4.461, 6.668], [8.65, 10.225, 11.57], [3.661, 10.243, 6.104], [3.862, 5.622, 12.945], [8.454, 5.859, 7.39], [3.4, 1.801, 16.259], [5.608, 1.663, 7.836], [9.99, 8.026, 11.57], [6.298, 7.531, 7.088], [9.076, 6.635, 15.416], [6.111, 1.955, 24.396], [9.538, 8.923, 20.492], [4.673, 1.954, 22.87], [-0.027, 5.098, 14.994], [9.928, 5.45, 22.866], [5.785, 10.703, 22.583], [8.556, 5.448, 24.334], [3.259, 7.21, 22.391], [9.923, 1.954, 22.867], [0.723, 2.134, 16.932], [4.67, 8.955, 22.876], [3.257, 10.707, 22.388], [7.258, 10.702, 23.968], [8.517, 3.694, 22.383], [2.825, 7.3, 20.339], [7.261, 7.202, 23.968], [7.262, 3.699, 23.966], [1.782, 1.927, 20.464], [4.349, 8.872, 20.736], [3.3, 8.959, 24.348], [7.657, 6.549, 16.887], [6.361, 6.689, 18.726], [8.511, 7.204, 22.384], [5.517, 1.954, 19.06], [8.168, 10.644, 20.244], [0.859, 8.954, 24.395], [9.276, 0.451, 18.56], [2.008, 7.204, 23.973], [8.19, 3.646, 20.349], [5.794, 3.702, 22.575], [9.583, 1.898, 20.733], [7.954, 9.689, 14.159], [2.935, 3.628, 20.257], [0.544, 3.702, 22.575], [6.117, 5.45, 24.396], [0.293, 1.966, 18.97], [1.585, 3.746, 14.884], [0.327, 6.344, 13.542], [2.01, 3.702, 23.969], [7.018, 8.806, 20.31], [1.77, 8.885, 20.581], [0.537, 7.204, 22.582], [8.339, 1.628, 15.778], [0.535, 10.705, 22.582], [8.322, 7.238, 20.289], [2.006, 10.705, 23.972], [8.552, 8.954, 24.338], [3.835, 7.656, 18.519], [5.439, 9.03, 18.964], [3.301, 1.954, 24.344], [3.266, 3.7, 22.387], [0.288, 5.331, 18.926], [5.786, 7.205, 22.584], [0.864, 5.451, 24.395], [9.922, 8.955, 22.868], [4.677, 5.451, 22.871], [9.672, 5.486, 20.738], [6.423, 6.992, 15.37], [1.297, 10.619, 18.757], [8.508, 10.705, 22.381], [1.898, 5.477, 20.399], [4.187, 10.726, 18.908], [6.112, 8.953, 24.398], [4.524, 5.5, 20.525], [8.176, 8.662, 17.317], [0.859, 1.957, 24.397], [6.696, 10.672, 18.756], [2.762, 10.616, 20.314], [6.203, 2.118, 17.172], [3.305, 5.453, 24.34], [8.551, 1.949, 24.341], [7.082, 1.921, 20.441], [9.2, 6.694, 18.505], [0.232, 1.461, 15.017], [3.977, 3.371, 18.532], [4.702, 4.289, 15.538], [3.747, 10.222, 15.413], [5.454, 9.375, 16.894], [2.725, 3.675, 16.618], [-0.027, 9.149, 17.938], [10.19, 9.983, 16.206], [7.938, 7.568, 13.928], [7.15, 5.563, 20.847], [9.466, 3.657, 18.835], [4.346, 2.069, 20.784], [3.078, 6.207, 16.406], [7.278, 10.471, 16.389], [4.486, 6.388, 14.698], [3.636, 10.045, 11.976], [2.046, 0.26, 14.508], [4.063, 8.443, 14.6], [6.532, 3.153, 15.392], [7.663, 1.72, 13.022], [9.473, 3.498, 14.29], [0.552, 5.156, 16.879], [2.178, 8.826, 16.752], [7.509, 4.614, 16.573]]}, "run_times": ["melt and quench of 2 cells with the learned potential PET-MAD, 64 runs (170 atoms): 4,447 to 6,312 s each on 4 vCPUs (AMD EPYC).", "r²SCAN relaxation, 128 runs (170 atoms): 335 to 3,341 s each on 16 vCPUs (AMD EPYC, Intel Xeon).", "HSE06 single point, 4 runs (170 atoms): 583 to 734 s each on 16 vCPUs (AMD EPYC)."]}